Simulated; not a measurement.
{"formula": "Sr2Pt4AuIn3", "space_group": "P-4m2", "property": "relaxed structure and formation energy", "method": {"name": "r²SCAN", "program": "our DFT code", "known_error": "On alloys and other crystals with few anions or none in our tests, it missed measured formation enthalpies by 0.05 eV per atom and volumes by 1.5% on average. Its competing phases and elements may have used any of our builds. Put on one zero, their energies agreed within 0.13 meV per atom in nine of ten, but about one magnetic run in fifty ended in another state."}, "notes": ["The values with spin–orbit coupling rest on a further run, with no atom moved. All the others leave it out. In our tests on six compounds, our DFT code and VASP differed by 0.01 eV per atom on average in the coupling's effect on the formation energy.", "The hull is built from a list of measured and predicted phases of these elements, in the same method. Most of those were relaxed by a learned potential and then loosely by DFT, which in a few left the potential's cell as it was.", "In our tests the cohesive energies of 22 transition metals missed by 0.4 eV per atom on average, and a compound carries its elements' errors in proportion.", "The states at the Fermi level are averaged over about 0.1 eV.", "A label such as Pt1 counts that element's sites, in the structure's order.", "The formation energy is relative to fcc Sr (ferromagnetic in r²SCAN, unlike the real metal; the moments lower that metal by about 8 meV per Sr atom), fcc Pt, fcc Au and tetragonal In.", "Our list of phases has no other structure of this formula, so none was compared."], "structure": {"cell": {"a": 4.322, "c": 11.982}, "sites": [["Sr", "2g", 0, 0.5, 0.2638], ["Pt", "1a", 0, 0, 0], ["Pt", "1b", 0.5, 0.5, 0], ["Pt", "2g", 0, 0.5, 0.6468], ["Au", "1c", 0.5, 0.5, 0.5], ["In", "1d", 0, 0, 0.5], ["In", "2g", 0, 0.5, 0.8676]], "relaxed_in": "r²SCAN", "before_relaxation": {"source": "a calculated one from the Alexandria database", "space_group": "P-4m2", "cell": {"a": 4.343, "c": 12.143}, "sites": [["Sr", "2g", 0, 0.5, 0.2647], ["Pt", "1a", 0, 0, 0], ["Pt", "1b", 0.5, 0.5, 0], ["Pt", "2g", 0, 0.5, 0.6474], ["Au", "1c", 0.5, 0.5, 0.5], ["In", "1d", 0, 0, 0.5], ["In", "2g", 0, 0.5, 0.8672]]}}, "values": {"formation_energy_eV_per_atom": -0.723, "energy_above_hull_meV_per_atom": 70, "cohesive_energy_eV_per_atom": 4.42, "band_gap_eV": 0.0, "states_at_fermi_level_per_eV_per_atom": 0.4, "unenhanced_sommerfeld_coefficient_mJ_per_K2_per_mol_of_atoms": 0.94, "density_g_per_cm3": 11.1, "volume_Å3_per_atom": 22.39, "magnetic_order": "none", "formation_energy_with_spin_orbit_eV_per_atom": -0.692, "band_gap_with_spin_orbit_eV": 0.0, "states_at_fermi_level_with_spin_orbit_per_eV_per_atom": 0.42, "dimensions_of_bonding": 3, "is_polar": false, "nearest_neighbours_Å": {"Pt–In": 2.65, "Pt–Au": 2.79, "Sr–Pt": 3.24}, "neighbours": {"Sr": "8 Pt (4 at 3.24 and 4 at 3.83 Å), 6 In (4 at 3.44 and 2 at 3.56 Å) and 2 Au at 3.56 Å", "Pt1 and Pt2": "4 In at 2.68 Å, 4 Pt at 3.06 Å and 4 Sr at 3.83 Å", "Pt3": "3 In (1 at 2.65 and 2 at 2.79 Å), 2 Au at 2.79 Å and 4 Sr at 3.24 Å", "Au": "4 Pt at 2.79 Å, 4 In at 3.06 Å and 4 Sr at 3.56 Å [distorted cuboctahedron]", "In1": "4 Pt at 2.79 Å, 4 Au at 3.06 Å and 4 Sr at 3.56 Å [distorted cuboctahedron]", "In2": "5 Pt (1 at 2.65 and 4 at 2.68 Å) and 4 Sr at 3.44 Å"}, "lowest_mixture_of_other_formulas": [{"formula": "SrPt2In2", "space_group": "P2_1/m", "share_of_atoms": 0.5, "formation_energy_eV_per_atom": -0.813, "structure_is_from": "Alexandria"}, {"formula": "PtIn", "space_group": "P6_3/mmc", "share_of_atoms": 0.2, "formation_energy_eV_per_atom": -0.626, "structure_is_from": "OQMD"}, {"formula": "SrAu2", "space_group": "Imma", "share_of_atoms": 0.15, "formation_energy_eV_per_atom": -0.793, "structure_is_from": "the Materials Project"}, {"formula": "SrPt2", "space_group": "Fd-3m", "share_of_atoms": 0.15, "formation_energy_eV_per_atom": -0.946, "structure_is_from": "the Materials Project"}], "energy_above_that_mixture_meV_per_atom": 70}, "notes_on_the_results": {"notes": ["DFT reaches this structure both by itself and after a learned potential has taken the relaxation's first steps. No distortion of lower symmetry was looked for, except any that an order of spins or orbitals brings, so the crystal may be unstable against one.", "No lower state came from starting with parallel or opposed spins."]}, "run_times": {"relaxation_and_ground_state": ["The learned potential PET-MAD, first guess at the structure, which DFT may not use (10 atoms): 11 s on 4 vCPUs (AMD EPYC).", "Our DFT code, r²SCAN single point, 10 runs: from 19 s (10 atoms, 36 k-points, spin-polarised) to 62 s (20 atoms, 64 k-points, spin-polarised, light settings) on 4 vCPUs (Intel Xeon), summing to 5.8 min.", "Our DFT code, r²SCAN single point, 2 runs (20 atoms, 64 k-points, spin-polarised, light settings): 36 to 53 s each on 16 vCPUs (Intel Xeon).", "Our DFT code, r²SCAN relaxation, 2 runs (10 atoms): 12 s (192 k-points, 8 steps) and 19 s (196 k-points, 4 steps) on 16 vCPUs.", "Our DFT code, r²SCAN relaxation (10 atoms, 72 k-points, 4 steps): 19 s on 4 vCPUs (Intel Xeon).", "Our DFT code, r²SCAN single point with band energies (10 atoms, 196 k-points, bands at 121 k-points): 11 s on 16 vCPUs (AMD EPYC).", "Our DFT code, r²SCAN single point with density of states (10 atoms, 147 k-points, 1,176-point k-mesh for the density of states): 24 s on 16 vCPUs (Intel Xeon).", "Our DFT code, r²SCAN+SOC single point with density of states (10 atoms, 147 k-points, 1,176-point k-mesh for the density of states): 47 s on 16 vCPUs (Intel Xeon).", "Together these used 79 vCPU-minutes."]}}